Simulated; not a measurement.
{"formula": "PtS2", "space_group": "R-3m", "property": "Seebeck coefficient against doping and temperature", "of": {"carriers": "electrons"}, "method": {"name": "Boltzmann equation at a constant relaxation time, on HSE06's bands with spin–orbit coupling, as our own script fitted them to its levels and r²SCAN's", "program": "The DFT code and BoltzTraP2 26.3.1", "known_error": "In our only tests with gaps over 1 eV in r²SCAN, on three oxides and TiCoSb, whose gaps reach 2.2 eV, it fell short of all 14 measured coefficients, typically by a third. Our checks add no k-points between the lines that a note describes, so a value can occasionally be off by several times what they show, above all where many bands cross near an edge, as in a supercell."}, "notes": ["Each mass is that of one parabolic band with as many electrons and the same conductivity or Seebeck coefficient.", "The values without an axis are for grains of all orientations side by side.", "While one sign of carrier conducts, the coefficient depends on how the relaxation time changes with energy, and not on its length. The second set of values has scattering in proportion to the density of states, which in doped crystals missed measurements by more, nearly always falling short, and sometimes had the wrong sign.", "Doping only moves the Fermi level in the static crystal's bands, which is crude at 10²¹ per cm³. Phonon drag and polarons are left out, and whether the crystal can be so doped or so heated isn't calculated."], "caution": "Some of these results are doubtful; see the notes after them.", "structure": {"cell": {"a": 3.54, "c": 31.952}, "sites": [["Pt", "6c", 0, 0, 0.0805], ["S", "6c", 0, 0, 0.214], ["S", "6c", 0, 0, 0.3754]], "relaxed_in": "r²SCAN+rVV10", "starting_structure": "a calculated one from the Open Quantum Materials Database"}, "values": {"net_doping_per_cm3": [1e+18, 1e+19, 1e+20, 1e+21], "seebeck_coefficient_microvolt_per_K": {"300 K": [-616, -419, -228, -83], "600 K": [-714, -516, -320, -143], "900 K": [-764, -567, -369, -180]}, "seebeck_coefficient_with_scattering_by_density_of_states_microvolt_per_K": {"300 K": [-560, -363, -176, -43], "600 K": [-653, -455, -261, -93], "900 K": [-707, -510, -314, -133]}, "seebeck_coefficient_by_axis_microvolt_per_K": {"a": {"300 K": [-617, -420, -229, -84], "600 K": [-716, -517, -322, -145], "900 K": [-766, -569, -372, -183]}, "c": {"300 K": [-615, -417, -226, -81], "600 K": [-711, -513, -317, -140], "900 K": [-758, -561, -364, -174]}}, "conductivity_over_relaxation_time_1e18_per_ohm_m_s": {"300 K": [0.06, 0.59, 5.8, 52], "600 K": [0.053, 0.53, 5.3, 49], "900 K": [0.048, 0.48, 4.7, 44]}, "conductivity_over_relaxation_time_by_axis_1e18_per_ohm_m_s": {"a": {"300 K": [0.063, 0.63, 6.2, 56], "600 K": [0.057, 0.57, 5.6, 52], "900 K": [0.052, 0.51, 5.1, 48]}, "c": {"300 K": [0.053, 0.53, 5.1, 45], "600 K": [0.046, 0.46, 4.6, 41], "900 K": [0.041, 0.41, 4.0, 37]}}, "undoped_seebeck_coefficient_microvolt_per_K": {"900 K": -447}, "undoped_seebeck_coefficient_with_scattering_by_density_of_states_microvolt_per_K": {"900 K": -291}, "undoped_seebeck_coefficient_by_axis_microvolt_per_K": {"a": {"900 K": -416}, "c": {"900 K": -533}}, "undoped_conductivity_over_relaxation_time_1e18_per_ohm_m_s": {"900 K": 0.0023}, "undoped_conductivity_over_relaxation_time_by_axis_1e18_per_ohm_m_s": {"a": {"900 K": 0.0025}, "c": {"900 K": 0.0018}}, "undoped_carriers_of_each_sign_per_cm3": {"900 K": 3.4e+16}, "fermi_level_above_the_conduction_band_bottom_eV": {"300 K": [-0.12, -0.06, 0.01, 0.12], "600 K": [-0.3, -0.18, -0.05, 0.1], "900 K": [-0.5, -0.32, -0.14, 0.07]}, "conductivity_mass_in_electron_masses": {"300 K": [0.47, 0.47, 0.48, 0.54], "600 K": [0.53, 0.53, 0.53, 0.58], "900 K": [0.59, 0.59, 0.59, 0.64]}, "seebeck_mass_in_electron_masses": {"300 K": [2.6, 2.6, 2.6, 2.9], "600 K": [2.8, 2.8, 2.8, 2.9], "900 K": [2.7, 2.7, 2.7, 2.7]}, "highest_power_factor_over_relaxation_time_1e10_W_per_m_K2_s": {"300 K": 38, "600 K": 100, "900 K": 140}, "doping_at_that_power_factor_per_cm3": {"300 K": 5e+20, "600 K": 1e+21, "900 K": 1e+21}, "seebeck_coefficient_at_that_power_factor_microvolt_per_K": {"300 K": -122, "600 K": -146, "900 K": -180}, "gap_of_these_bands_eV": 1.55}, "ground_state": {"method": "r²SCAN+rVV10", "program": "dft", "energy_above_hull_meV_per_atom": 0, "magnetic_order": "none"}, "notes_on_the_results": {"notes": ["The bands are r²SCAN's, corrected by a fit to HSE06's own levels at 51 k-points. Near the edges the fit misses a point that is left out of it by about 4 meV, on average.", "The bands have a gap of 1.55 eV, against a gap of 1.03 eV in r²SCAN with spin–orbit coupling.", "Within 0.3 eV of their bottom, the conduction bands have minima at a point near k = (0, 0.27, 1.16) (6 valleys) and at a point near k = (0.27, 0.27, 0) (6 valleys). Here k is in the reciprocal axes of the conventional cell. Valleys with a barrier of under 15 meV between them count as one. Where two bands cross, the interpolation can make the crossing look like a valley.", "The sums count the calculated bands' states within 1.2 eV of the band edges, with BoltzTraP2's limit on the Fermi function's argument (fd._FD_XMAX) set to 60. For the second set, our script finds the mean squared velocity at each energy in bins of 0.005 meV, on up to eight randomly shifted k-meshes.", "BoltzTraP2 interpolated the bands from 1,163 k-points that symmetry leaves distinct, and misses further points near the edges by about 1 meV. The crystal's lattice planes lie up to 10.7 Å apart, so each k-point near a band edge was put on a line of 12 across the zone, at right angles to those planes. As a check, the sums were repeated with lines of half as many, and with a Fourier series that is smoother from one line to the next, each time with other random shifts. That changes the given tables of Seebeck coefficients and conductivities by 1% or less, with a coefficient's size taken as at least 86 μV/K and at most 500.", "The undoped values hang on the gap, and the coefficient above all on the assumption that electrons and holes have the same relaxation time. At 900 K they hold only for a perfect crystal, since a real one's defects can outnumber so few carriers. At 300 and 600 K so few carriers cross the gap that they aren't given.", "The highest power factor is sought among the dopings of 10¹⁷ to 10²¹ per cm³ that give the coefficient the carriers' own sign, and leave the Fermi level within 0.5 eV of the gap. At 900 K it is still rising at one of those limits.", "The remaining notes are on the crystal's structure and ground state.", "At its size, the gap in r²SCAN+rVV10 is typically 20 to 40% too narrow, by our tests, and can be under half the real one."]}, "run_times": {"this_property": ["r²SCAN single point, 2 runs (6 atoms): 7 s (100 k-points) and 7 s (432 k-points) on 4 vCPUs (AMD EPYC).", "r²SCAN single point with band energies, 4 runs (6 atoms, 100 k-points): from 5 s (bands at 15 k-points) to 7 s (bands at 26 k-points) on 4 vCPUs (AMD EPYC), summing to 25 s.", "r²SCAN+SOC single point with band energies, 5 runs (6 atoms, 100 k-points): from 6 s (bands at 127 k-points) to 31 s (bands at 126 k-points) on 16 vCPUs, summing to 72 s.", "r²SCAN+SOC single point with band energies, 3 runs (6 atoms, 100 k-points): from 12 s (bands at 13 k-points) to 15 s (bands at 24 k-points) on 4 vCPUs (Intel Xeon), summing to 40 s.", "Gaussian-process model of a hybrid's correction to the bands, 3 runs: 1 to 2 s each on 4 vCPUs (AMD EPYC), summing to 5 s.", "HSE06+SOC single point with band energies, 2 runs (6 atoms, 64 k-points, light settings): 54 s (bands at 18 k-points) and 82 s (bands at 23 k-points) on 16 vCPUs (Intel Xeon).", "r²SCAN+SOC single point with band energies, 4 runs (6 atoms, 100 k-points): from 11 s (bands at 163 k-points) to 12 s (bands at 162 k-points) on 16 vCPUs (Intel Xeon), summing to 45 s.", "BoltzTraP2, band interpolation and Boltzmann transport, 3 runs (6 atoms, 9 bands): from 20 s to 29 s (both of those: 1,163 irreducible k-points) on 4 vCPUs (AMD EPYC), summing to 73 s.", "BoltzTraP2, band interpolation and search for valleys (6 atoms, 9 bands, 519 irreducible k-points): 7 s on 4 vCPUs (AMD EPYC).", "Together these used 78 vCPU-minutes."]}}